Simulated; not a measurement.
{"formula": "CsCuO2", "space_group": "Cmcm", "property": "dielectric response", "method": {"name": "r²SCAN perturbation theory, at 0 K", "program": "dft", "known_error": "In our tests against measurements, in r²SCAN, electronic permittivities under 5, in transition metals' compounds, were typically 10% off (4 crystals), and static ones under 20 were 4% off (85, mostly measured at room temperature)."}, "notes": ["In our tests on crystals that have gaps under 1.5 eV and no Pb or Bi, the electronic permittivity was up to 40% off.", "Our six compounds of Cu had electronic permittivities 15 to 38% too high.", "The indices and the reflectance, at normal incidence, hold well below the gap and above the vibrations, and the polarisability is by Clausius and Mossotti's relation. A single permittivity is a mean over directions, and the single index and the reflectance follow from the mean electronic permittivity. The principal indices are listed lowest first, and the birefringence is their spread.", "Tensors have x along a and y in the plane of a and b, and a Born tensor is that of the atom at its site's listed position, with a row for each direction of the field.", "The listed frequencies are harmonic, at Γ and transverse, with each degenerate set given once. Stability away from Γ wasn't calculated.", "The remaining notes are on the crystal's structure and ground state.", "In our tests on oxides and fluorides of Cu or Ag that is beyond divalent, the gap in r²SCAN was typically 45 to 65% narrower than HSE06's, which may itself be too wide."], "caution": "Some of these results are doubtful; see the notes after them.", "values": {"static_permittivity": 6.88, "electronic_permittivity": 3.65, "ionic_permittivity": 3.23, "refractive_index": 1.91, "principal_refractive_indices": [1.571, 1.766, 2.316], "birefringence": 0.745, "reflectance_below_the_gap": 0.098, "electronic_polarisability_Å3_per_formula_unit": 9.82, "static_permittivity_tensor": [[5.06, 0, 0], [0, 5.29, 0], [0, 0, 10.3]], "electronic_permittivity_tensor": [[2.47, 0, 0], [0, 3.12, 0], [0, 0, 5.36]], "born_charges_e": [{"site": "Cs", "mean": 1.34, "tensor": [[1.42, 0, 0], [0, 1.53, 0], [0, 0, 1.06]]}, {"site": "Cu", "mean": 1.82, "tensor": [[0.16, 0, 0], [0, 0.87, 0], [0, 0, 4.42]]}, {"site": "O", "mean": -1.58, "tensor": [[-0.79, 0, 0], [0, -1.2, 0.01], [0, 0.06, -2.74]]}], "infrared_active_frequencies_cm-1": [55, 92, 109, 331, 472, 609, 612, 680], "permittivity_that_each_adds": [1.02, 0.76, 0.65, 0.1, 0.0, 0.0, 0.62, 0.07], "other_optical_frequencies_cm-1": [56, 60, 72, 100, 121, 195, 228, 264, 372, 511, 621, 624, 631], "highest_polar_longitudinal_frequency_cm-1": 710}, "structure": {"cell": {"a": 5.32, "b": 12.168, "c": 5.418}, "sites": [["Cs", "4c", 0, 0.1847, 0.25], ["Cu", "4c", 0, 0.4983, 0.25], ["O", "8f", 0, 0.4002, -0.0032]], "relaxed_in": "r²SCAN", "starting_structure": "a measured one from the Crystallography Open Database"}, "ground_state": {"method": "r²SCAN", "program": "dft", "energy_above_hull_meV_per_atom": 0, "magnetic_order": "none"}, "notes_on_the_results": {"notes": ["The k-mesh may be coarse for the vibrations. It wasn't refined further, since a small error in their forces would change the static permittivity by under 4%.", "Of the 3.23 that the ions add to the mean permittivity, 1.02 comes from the vibration at 55 cm⁻¹ (kinetic energy 42% Cs, 40% Cu and 19% O), 0.76 from that at 92 cm⁻¹ (42% Cs, 40% Cu and 18% O) and 0.65 from that at 109 cm⁻¹ (42% Cs, 39% Cu and 19% O). The polar vibrations' mean frequency, weighted by what each adds and taken over inverse squares, is 81 cm⁻¹.", "The lowest optical vibration's kinetic energy is 42% Cs, 40% Cu and 19% O, and the highest one's 67% O and 33% Cu.", "The structure's symmetry forbids piezoelectricity."]}, "run_times": {"this_property": ["r²SCAN DFPT Γ-point phonons, permittivity and Born charges with their ground state (8 atoms, 96 k-points, further k-points of its own for the field's response): 18 s on 16 vCPUs (AMD EPYC)."]}}